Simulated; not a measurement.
{"formula": "CaLaMgNbO6", "space_group": "Cm", "property": "electric field gradients and quadrupole couplings", "method": {"name": "r²SCAN", "program": "dft", "known_error": "In our tests on 74 crystals, 83 quadrupole couplings of various elements lay typically 10% from the measured ones, and within 25% four times in five, though small ones can be far off."}, "notes": ["The gradients are for atoms at rest. Vzz is the tensor's principal value of largest size. A coupling is the size of eQVzz/h, for the isotope's tabulated quadrupole moment Q (Stone, IAEA, INDC(NDS)-0833, 2021). A site's number counts its element's sites in the structure's order.", "The remaining notes are on the crystal's structure and ground state.", "In a wide-gap oxide of Ti, V, Nb, Ta, Mo or W, the gap in r²SCAN is typically 0 to 15% below the measured edge of absorption, by our tests."], "caution": "Some of these results are doubtful; see the notes after them.", "values": {"sites": {"Ca": {"Vzz_1e21_V_per_m2": -2.39, "asymmetry": 0.44, "isotope": "43Ca", "quadrupole_coupling_size_MHz": 2.36, "highest_NQR_line_MHz": 0.495}, "La": {"Vzz_1e21_V_per_m2": -14.2, "asymmetry": 0.61, "isotope": "139La", "quadrupole_coupling_size_MHz": 70.8, "highest_NQR_line_MHz": 14.6}, "Mg": {"Vzz_1e21_V_per_m2": 0.55, "asymmetry": 0.8, "isotope": "25Mg", "quadrupole_coupling_size_MHz": 2.66, "highest_NQR_line_MHz": 0.726}, "Nb": {"Vzz_1e21_V_per_m2": -2.23, "asymmetry": 0.6, "Vzz_axis": "at 64° to its shortest bond (to O)", "isotope": "93Nb", "quadrupole_coupling_size_MHz": 17.3, "highest_NQR_line_MHz": 2.79}, "O1": {"Vzz_1e21_V_per_m2": 2.09, "asymmetry": 0.41, "isotope": "17O", "quadrupole_coupling_size_MHz": 1.3, "highest_NQR_line_MHz": 0.377}, "O2": {"Vzz_1e21_V_per_m2": 0.55, "asymmetry": 0.84, "isotope": "17O", "quadrupole_coupling_size_MHz": 0.338, "highest_NQR_line_MHz": 0.092}, "O3": {"Vzz_1e21_V_per_m2": 1.31, "asymmetry": 0.52, "isotope": "17O", "quadrupole_coupling_size_MHz": 0.81, "highest_NQR_line_MHz": 0.232}, "O4": {"Vzz_1e21_V_per_m2": 1.5, "asymmetry": 0.23, "isotope": "17O", "quadrupole_coupling_size_MHz": 0.927, "highest_NQR_line_MHz": 0.275}}}, "structure": {"cell": {"a": 9.667, "b": 5.579, "c": 5.591, "beta": 125.25}, "sites": [["Ca", "2a", 0, 0, 0], ["La", "2a", 0.4983, 0, 0.4675], ["Mg", "2a", 0.7498, 0, 0.2305], ["Nb", "2a", 0.248, 0, 0.7293], ["O", "2a", 0.0082, 0, 0.5885], ["O", "2a", 0.4931, 0, 0.8812], ["O", "4b", 0.1979, 0.2443, 0.4315], ["O", "4b", 0.3032, 0.2488, 0.0255]], "relaxed_in": "r²SCAN", "starting_structure": "a calculated one from the Alexandria database"}, "ground_state": {"method": "r²SCAN", "program": "dft", "energy_above_hull_meV_per_atom": 6, "magnetic_order": "none"}, "notes_on_the_results": {"notes": ["By Löwdin's projections, Nb's d orbitals hold 3.09 electrons, and dxy + dx²−y² − (dxz + dyz)/2 − dz² is 0.00, with z along the axis of Vzz. These counts move charge from anions to cations, so they compare only between sites with like neighbours, and to about 0.03 electron. A positive imbalance makes Vzz more positive, but uneven p orbitals, which aren't counted, often outweigh it.", "Where the asymmetry is near 1, Vzz's sign and axis say little."]}, "run_times": {"this_property": ["r²SCAN single point with electric field gradients (10 atoms, 300 k-points): 25 s on 4 vCPUs (AMD EPYC).", "r²SCAN single point (10 atoms, 300 k-points): 26 s on 4 vCPUs (AMD EPYC).", "Together these used 3.4 vCPU-minutes."]}}